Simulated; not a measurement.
{"formula": "RbAgCeBr6", "space_group": "P-31c", "property": "Bader charges", "method": {"name": "r²SCAN+rVV10, with Bader's analysis of the density", "program": "our DFT code", "known_error": "In our tests on over 100 crystals, our DFT code's and VASP's mean charges of an element differed by 0.01 e in the median, and by about 0.3 e at most, in perchlorates, where our DFT code's match a calculation with all the electrons."}, "notes": ["A Bader charge is not an oxidation state: in a salt it's usually smaller, and in an alloy it also counts how the atoms share the space.", "Our own script averages the atoms' charges, and gives any maximum of the density on a bond between two like atoms of a non-metal or metalloid to those atoms.", "The remaining notes are on the crystal's structure and ground state.", "r²SCAN leaves the 4f electron of trivalent Ce at the Fermi level, which can make an insulator a metal. A partly filled 4f shell has several states in r²SCAN, and a calculation can end in one that is up to 0.1 eV per atom above the lowest.", "r²SCAN+rVV10 puts Cu's and Ag's filled d levels too high, so such a compound's gap is typically 1 to 2 eV too narrow, and can close."], "caution": "The crystal's structure or ground state is in some doubt; see the notes after the results.", "values": {"mean_charges_e": {"Rb": 0.86, "Ag": 0.56, "Ce": 2.07, "Br": -0.58}, "mean_basin_volumes_Å3": {"Rb": 29.4, "Ag": 19.7, "Ce": 18.9, "Br": 41.1}}, "structure": {"cell": {"a": 7.162, "c": 15.08}, "sites": [["Rb", "2b", 0, 0, 0], ["Ag", "2c", "1/3", "2/3", 0.25], ["Ce", "2d", "2/3", "1/3", 0.25], ["Br", "12i", 0.0054, 0.366, 0.6406]], "relaxed_in": "r²SCAN+rVV10", "starting_structure": "a calculated one from the Alexandria database"}, "ground_state": {"method": "r²SCAN+rVV10", "program": "our DFT code", "energy_above_hull_meV_per_atom": 44, "magnetic_order": "none"}, "notes_on_the_results": {"notes": ["The basins leave out 6% of the cell, where the density is under 0.001 electrons per bohr³.", "The remaining notes are on the crystal's structure and ground state.", "Its Ce comes out tetravalent, with no moment, which is doubtful in a compound without N, O, F or Cl: in our tests Ce was trivalent in all 30 such compounds that had a gap and a measured structure, though most of their formulas ask for that. So the real crystal, if it exists, may have moments on Ce, and then a narrower gap or none, whatever the method's usual error."]}, "run_times": {"this_property": ["Our DFT code, r²SCAN+rVV10 single point with Bader charges (18 atoms, 75 k-points): 51 s on 16 vCPUs (Intel Xeon)."]}}